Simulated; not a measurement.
{"material": "amorphous SiO₂/largely crystalline HfO₂ with an oxide layer of 50% Al and 50% Mg, at 3.6×10¹⁴ cations/cm²", "family": "thinner and thicker dipole layers between amorphous silica and largely crystalline hafnia", "design": {"dopant": "Mg", "codopant": "Al", "share": 50, "cations": 4}, "added_cations_1e14_per_cm2": {"Al": 1.81, "Mg": 1.81}, "method": "Learned potentials made this structure. NEP89 quenched the two films, and PET-MAD relaxed them, and then, with every mass set to 25 u, melted the middle of the stack at 5000 K, held it at 3200 K for 4.5 ps, cooled it to 1400 K in 9 ps and then to 100 K, and relaxed it. r²SCAN at 500 eV (PAW, Γ point, dipole correction) then relaxed it for up to 12 steps, towards 0.12 eV/Å. Atoms tagged 0 stayed where the potentials put them, and those tagged 2 moved as one body. The undoped stacks' and crystalline oxides' values were calculated beforehand in the DFT code, with the same PAW files. A threshold shift is the vacuum step of a blank, which is the same stack with a layer of HfO₂, less this stack's. The blank's layer has as many cations as this one. What HSE06 adds to the blank is taken from a blank with eight. No cell was tested for whether bonds still join the silica to the hafnia.", "check_against_measurements": "At this dose the method failed its check. With La, Al and Y, mean shifts from the blank were 0.165 V off, where predicting no shift gives 0.166, though the three came out in the measured order. From the stack with no layer, which wasn't the check's zero, they were 0.05 V off. The measured values were interpolated or scaled from other doses, and the other elements and quantities are unchecked at this one. Measured with Al alone, in other stacks: +40 mV for each 10¹⁴/cm² (Suarez-Segovia et al., IEEE Electron Device Letters), and +0.12 V for 0.56 nm of its oxide (Zheng et al., IEEE Transactions on Electron Devices, 2022). Measured with Mg alone, in other stacks: −0.2 V (Ritzenthaler et al., ICICDT 2015) and −0.5 V (Sato et al., VLSI Symposium 2008), both at unknown doses.", "limits": "There is no silicon channel, gate metal or fixed charge, and the layer was put at the interface by hand. The potentials have no explicit long-range electrostatics. PET-MAD's energies favour large dipoles more than r²SCAN's do, so it probably exaggerates differences between layers. The slab's free faces can set its gap. The melt's height is fixed by an assumed volume for each oxide, which the added thickness mostly repeats.", "note": "This is one small glass. Its step scatters from glass to glass by 0.6 to 1.2 V, depending on the layer, so only the mean of many is a prediction. A state's shares are as the DFT code divides it among the atoms, and another division would give other shares.", "zero_of_the_shifts": "The blank only adds HfO₂ to HfO₂, which should shift nothing, yet its vacuum step lies 0.21 ± 0.05 V from that of the stack with no layer, for an unknown cause. So the zero of these shifts is unsure by about that much, and those from the blank were mostly more negative than the measured ones. This layer's mean shift is negative from the blank and positive from the stack with no layer, so the calculation doesn't show which way it moves a threshold.", "threshold_shift_of_all_cells_V": {"mean": -0.054, "standard_error": 0.075, "cells": 126, "mean_from_the_stack_with_no_layer": 0.156}, "r2SCAN": {"vacuum_step_hafnia_less_silica_eV": -1.518, "slab_gap_eV": 4.378, "highest_filled_state_shares": {"Si": 0.01, "O": 0.94, "Hf": 0.04, "Al": 0.01, "Mg": 0.0}, "lowest_empty_state_shares": {"Si": 0.0, "O": 0.4, "Hf": 0.6, "Al": 0.0, "Mg": 0.0}, "threshold_shift_V": 0.506, "largest_force_left_eV_per_angstrom": 0.716, "dopants": {"Al": {"effective_coordination_number": 3.9, "oxygen_bond_angstrom": 1.781, "share_of_its_oxygens_on_Si": 0.38, "share_of_its_oxygens_on_Hf": 0.62}, "Mg": {"effective_coordination_number": 4.15, "oxygen_bond_angstrom": 2.011, "share_of_its_oxygens_on_Si": 0.29, "share_of_its_oxygens_on_Hf": 0.71}}, "Si_O_Si_bridges": 45, "oxygens_on_one_Si": 6, "O_O_bonds": 0}, "structure_from_the_learned_potentials": {"cell_angstrom": [10.5, 10.5, 27.0], "elements": "Si O Si Si Si O O O O Si O O Si O O O O O Si O O Si O O Si Si O Si O Si O O O O Si O O Si O Si O O O Si Si O Si Si Si O Si O O O Si O O O O O O O O Si O O O O O Si O O Hf O Hf O O O O O O Hf O O O Hf Hf O Hf O O Hf Hf Hf O O Hf O Hf O O Hf Hf Hf O Hf O O O Hf O O Hf Hf Hf O O O O O O Hf O O Hf O O O O O O O O O O Hf O O Hf Hf O O O O O O O O Al O Mg Al Mg", "tags": "000010011100010000011100110110011101101110000110110000111001101111001000221212122212212122222111211121122122221122122121122111222221111112111111111111111", "positions_angstrom": [[8.664, 9.329, 6.147], [10.185, 8.838, 6.086], [7.684, 6.596, 6.0], [7.259, 2.282, 8.426], [7.918, 8.982, 11.406], [2.057, 10.131, 6.068], [5.978, 1.662, 7.632], [2.545, 5.276, 11.076], [4.153, 0.039, 12.326], [2.858, 2.351, 9.028], [9.453, 3.037, 5.153], [3.985, 9.291, 7.543], [4.941, 5.082, 6.173], [10.413, 0.159, 9.326], [10.035, 4.465, 7.402], [1.264, 8.725, 8.132], [8.048, 9.364, 7.667], [1.68, 3.224, 8.199], [7.469, 8.053, 8.466], [6.276, 1.781, 18.3], [3.688, 7.362, 9.665], [3.498, 0.069, 10.821], [6.226, 5.941, 5.657], [8.746, 0.332, 5.537], [5.283, 4.386, 9.096], [3.873, 6.252, 10.876], [8.416, 2.32, 7.311], [9.264, 0.859, 10.247], [4.161, 3.256, 9.121], [5.539, 1.998, 6.086], [4.389, 0.881, 5.816], [0.423, 6.423, 12.233], [0.121, 8.289, 10.561], [7.876, 1.316, 9.556], [3.386, 0.126, 6.857], [2.924, 1.612, 10.51], [0.372, 4.918, 9.86], [2.026, 5.938, 6.021], [8.882, 10.294, 11.388], [5.631, 10.242, 13.032], [6.764, 3.702, 9.039], [6.88, 1.986, 5.164], [7.811, 8.13, 5.399], [4.512, 8.522, 8.844], [0.859, 4.606, 8.316], [9.871, 2.138, 11.021], [9.962, 2.521, 12.588], [1.22, 8.806, 6.51], [0.949, 5.154, 11.372], [5.124, 5.312, 10.398], [9.922, 4.499, 5.773], [8.8, 5.603, 5.378], [1.813, 5.718, 7.621], [5.887, 7.891, 8.326], [10.36, 7.956, 12.153], [8.61, 2.614, 13.425], [6.495, 9.534, 11.832], [4.932, 5.23, 7.777], [3.539, 5.602, 5.555], [2.144, 9.716, 10.543], [0.524, 3.881, 12.432], [0.9, 5.006, 5.257], [4.607, 9.821, 9.875], [0.881, 9.347, 9.602], [7.839, 8.2, 9.996], [8.727, 7.954, 12.356], [4.967, 3.49, 5.862], [1.839, 7.519, 5.768], [0.432, 9.005, 13.254], [8.409, 1.913, 5.74], [7.998, 6.759, 7.614], [3.024, 1.074, 8.101], [6.257, 5.285, 20.321], [7.368, 3.535, 20.031], [5.192, 0.172, 17.649], [10.09, 0.033, 19.833], [5.378, 5.491, 14.654], [7.699, 1.786, 21.845], [0.802, 8.843, 18.133], [4.89, 1.782, 21.797], [10.089, 3.528, 19.829], [3.592, 0.032, 21.42], [5.828, 9.106, 14.191], [2.12, 0.032, 20.028], [7.37, 0.037, 20.031], [5.142, 3.386, 17.725], [1.005, 1.782, 20.31], [3.137, 7.756, 14.758], [1.007, 8.782, 20.312], [2.448, 8.783, 21.842], [2.447, 1.785, 21.836], [8.844, 3.532, 21.418], [1.006, 5.281, 20.311], [1.946, 5.387, 16.435], [0.669, 3.802, 15.944], [6.613, 0.133, 16.268], [6.257, 8.786, 20.319], [8.25, 3.801, 15.733], [9.921, 7.148, 17.688], [5.977, 5.254, 18.134], [4.841, 0.035, 19.837], [2.105, 8.538, 16.142], [2.325, 1.331, 16.574], [8.844, 0.035, 21.42], [7.701, 5.284, 21.847], [9.969, 0.044, 17.636], [10.142, 1.783, 21.789], [4.891, 5.284, 21.795], [2.119, 7.032, 20.029], [6.254, 1.786, 20.32], [8.68, 5.603, 17.359], [3.614, 4.443, 16.953], [3.593, 7.032, 21.421], [3.59, 3.532, 21.42], [7.407, 8.867, 15.38], [10.087, 7.031, 19.829], [4.89, 8.782, 21.792], [3.397, 10.072, 16.671], [2.448, 5.282, 21.841], [8.832, 8.852, 17.192], [8.715, 10.409, 14.692], [8.846, 7.033, 21.42], [7.7, 8.789, 21.846], [2.731, 5.047, 14.446], [9.626, 3.694, 17.208], [0.717, 5.313, 18.118], [4.839, 7.033, 19.836], [10.142, 5.281, 21.786], [4.839, 3.533, 19.837], [2.12, 3.534, 20.024], [10.142, 8.778, 21.788], [5.848, 2.947, 15.879], [5.677, 8.812, 18.283], [3.81, 1.804, 17.772], [0.9, 1.574, 18.047], [4.956, 6.994, 17.769], [0.659, 7.045, 16.092], [7.369, 7.036, 20.036], [7.503, 1.808, 15.061], [7.218, 5.638, 15.635], [2.91, 2.315, 15.017], [3.037, 7.095, 17.293], [6.3, 7.337, 16.385], [0.796, 10.349, 15.823], [4.176, 6.837, 12.316], [0.429, 1.536, 13.501], [8.234, 7.048, 14.859], [6.227, 1.132, 13.638], [3.941, 6.405, 13.973], [8.988, 1.694, 16.971], [1.547, 3.362, 14.122], [10.412, 10.427, 14.15], [4.298, 3.78, 14.966]]}, "structure_after_r2SCAN": {"cell_angstrom": [10.5, 10.5, 27.0], "elements": "Si O Si Si Si O O O O Si O O Si O O O O O Si O O Si O O Si Si O Si O Si O O O O Si O O Si O Si O O O Si Si O Si Si Si O Si O O O Si O O O O O O O O Si O O O O O Si O O Hf O Hf O O O O O O Hf O O O Hf Hf O Hf O O Hf Hf Hf O O Hf O Hf O O Hf Hf Hf O Hf O O O Hf O O Hf Hf Hf O O O O O O Hf O O Hf O O O O O O O O O O Hf O O Hf Hf O O O O O O O O Al O Mg Al Mg", "tags": "000010011100010000011100110110011101101110000110110000111001101111001000221212122212212122222111211121122122221122122121122111222221111112111111111111111", "positions_angstrom": [[8.664, 9.329, 6.147], [10.185, 8.838, 6.086], [7.684, 6.596, 6.0], [7.259, 2.282, 8.426], [7.97, 9.069, 11.354], [2.057, 10.131, 6.068], [5.978, 1.662, 7.632], [2.557, 5.353, 11.018], [4.148, 0.07, 12.28], [2.854, 2.355, 9.016], [9.453, 3.037, 5.153], [3.985, 9.291, 7.543], [4.941, 5.082, 6.173], [10.406, 0.133, 9.21], [10.035, 4.465, 7.402], [1.264, 8.725, 8.132], [8.048, 9.364, 7.667], [1.68, 3.224, 8.199], [7.469, 8.053, 8.466], [6.237, 1.856, 17.812], [3.639, 7.345, 9.541], [3.461, 0.078, 10.8], [6.226, 5.941, 5.657], [8.746, 0.332, 5.537], [5.286, 4.376, 9.082], [3.888, 6.301, 10.772], [8.416, 2.32, 7.311], [9.305, 0.878, 10.14], [4.168, 3.241, 9.12], [5.539, 1.998, 6.086], [4.389, 0.881, 5.816], [0.381, 6.426, 12.2], [0.1, 8.264, 10.505], [7.863, 1.293, 9.544], [3.386, 0.126, 6.857], [2.894, 1.626, 10.5], [0.351, 4.993, 9.815], [2.026, 5.938, 6.021], [9.017, 10.335, 11.342], [5.683, 10.358, 12.884], [6.769, 3.7, 9.036], [6.88, 1.986, 5.164], [7.811, 8.13, 5.399], [4.512, 8.522, 8.844], [0.859, 4.606, 8.316], [9.984, 2.194, 10.778], [10.08, 2.546, 12.351], [1.22, 8.806, 6.51], [0.968, 5.229, 11.292], [5.123, 5.311, 10.374], [9.922, 4.499, 5.773], [8.8, 5.603, 5.378], [1.813, 5.718, 7.621], [5.887, 7.891, 8.326], [10.36, 7.963, 12.096], [8.696, 2.575, 13.12], [6.565, 9.749, 11.636], [4.932, 5.23, 7.777], [3.539, 5.602, 5.555], [2.098, 9.736, 10.534], [0.597, 3.91, 12.259], [0.9, 5.006, 5.257], [4.566, 9.808, 9.874], [0.864, 9.342, 9.57], [7.884, 8.206, 9.989], [8.726, 8.05, 12.383], [4.967, 3.49, 5.862], [1.839, 7.519, 5.768], [0.554, 8.993, 13.136], [8.409, 1.913, 5.74], [7.998, 6.759, 7.614], [3.024, 1.074, 8.101], [6.317, 5.349, 19.814], [7.429, 3.599, 19.523], [5.13, 0.229, 17.206], [10.15, 0.097, 19.326], [5.707, 5.429, 14.177], [7.76, 1.85, 21.337], [0.821, 8.905, 17.586], [4.951, 1.847, 21.289], [10.149, 3.592, 19.322], [3.653, 0.096, 20.912], [5.93, 9.159, 13.954], [2.181, 0.096, 19.52], [7.431, 0.101, 19.524], [5.147, 3.488, 17.275], [1.066, 1.846, 19.803], [3.37, 7.536, 14.725], [1.067, 8.846, 19.805], [2.509, 8.847, 21.335], [2.508, 1.849, 21.329], [8.905, 3.596, 20.91], [1.067, 5.345, 19.804], [2.13, 5.58, 15.927], [1.12, 3.64, 15.612], [6.679, 0.193, 15.958], [6.318, 8.851, 19.812], [8.615, 3.882, 15.342], [9.871, 7.166, 17.013], [6.216, 5.314, 17.608], [4.901, 0.099, 19.33], [2.159, 8.657, 15.809], [2.299, 1.58, 16.041], [8.904, 0.099, 20.912], [7.762, 5.348, 21.34], [10.003, 0.08, 17.2], [10.203, 1.847, 21.282], [4.952, 5.348, 21.288], [2.179, 7.096, 19.522], [6.315, 1.85, 19.813], [8.856, 5.421, 17.253], [3.943, 5.033, 16.608], [3.654, 7.096, 20.914], [3.651, 3.596, 20.913], [7.409, 8.919, 15.275], [10.148, 7.095, 19.322], [4.951, 8.846, 21.285], [3.389, 10.27, 16.187], [2.508, 5.346, 21.334], [8.773, 8.995, 17.016], [8.788, 10.412, 14.446], [8.907, 7.097, 20.913], [7.761, 8.853, 21.339], [3.009, 5.014, 14.017], [9.963, 3.664, 16.922], [0.888, 5.309, 17.573], [4.9, 7.097, 19.329], [10.203, 5.345, 21.279], [4.9, 3.597, 19.33], [2.18, 3.598, 19.517], [10.203, 8.842, 21.281], [6.135, 3.198, 15.533], [5.646, 8.851, 17.737], [3.757, 2.029, 17.268], [0.874, 1.774, 17.616], [4.877, 6.962, 17.248], [0.78, 7.096, 15.564], [7.429, 7.1, 19.529], [7.701, 1.89, 14.816], [7.324, 5.472, 15.622], [3.248, 2.349, 14.522], [2.93, 7.341, 17.118], [6.224, 7.296, 15.859], [0.846, 10.5, 15.468], [4.264, 7.026, 12.122], [0.55, 1.535, 13.208], [8.569, 7.066, 15.319], [6.244, 1.262, 13.468], [4.26, 6.403, 13.726], [9.022, 1.751, 16.563], [1.855, 3.409, 13.717], [10.456, 10.472, 13.866], [4.661, 3.725, 14.288]]}, "run_times": ["melt and quench of 2 cells with the learned potential PET-MAD, 64 runs (153 atoms): 1,910 to 5,342 s each on 4 vCPUs (AMD EPYC, Intel Xeon).", "r²SCAN relaxation, 128 runs (153 atoms): 105 to 599 s each on 16 vCPUs (AMD EPYC, Intel Xeon).", "HSE06 single point, 3 runs (153 atoms): 315 to 392 s each on 16 vCPUs (AMD EPYC)."]}